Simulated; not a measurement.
{"formula": "CuGaTe2", "space_group": "I-42d", "property": "the elastic constants, and the bulk, shear and Young's moduli", "method": {"name": "small strains, starting from the crystal as relaxed in vdW-DF3-opt2", "program": "VASP 6.6.1", "run_in": "vdW-DF3-opt2", "as_run": ["VASP strained the relaxed crystal, in vdW-DF3-opt2."], "in_general": "The cell is strained slightly along each independent direction, its atoms are relaxed, and the elastic constants are read from the stresses, in the ground state's own method and magnetic order. The moduli are Hill's means for a dense polycrystal at 0 K. They say how a perfect crystal gives at first, and nothing of when it yields or breaks. Our DFT code, VASP or ABINIT gives the forces and stresses, and our own scripts fit the constants to them. Outside our DFT code they also relax the atoms, and they correct VASP's stress for its cutoff."}, "notes": ["VASP strained the relaxed crystal, in vdW-DF3-opt2."], "structure": {"cell": {"a": 6.048, "c": 12.077}, "sites": [["Cu", "4a", 0, 0, 0], ["Ga", "4b", 0, 0, 0.5], ["Te", "8d", 0.2361, 0.25, 0.125]], "relaxed_in": "vdW-DF3-opt2", "starting_structure": "a calculated one from the Materials Project"}, "values": {"bulk_modulus_in_GPa": 51, "shear_modulus_in_GPa": 24, "Young's_modulus_in_GPa": 63}, "notes_on_the_results": {"notes": ["Elastic constants in GPa (atoms relaxed under strains of about 1%, x along a and y in the plane of a and b): C₁₁ = 71.7, C₁₂ = 41.1, C₁₃ = 40.6, C₃₃ = 71.1, C₄₄ = 32.6, C₆₆ = 32.8.", "A polycrystal, by Hill's mean: bulk modulus 51.0 GPa, shear modulus 24.2 GPa, Young's modulus 62.6 GPa, Poisson's ratio 0.30."]}, "run_times": {"this_calculation": ["The learned potential PET-OMat, finite-difference Hessian to precondition DFT's relaxation, 4 runs (8 atoms): 9 to 10 s each on 4 vCPUs (Intel Xeon), summing to 38 s.", "VASP, vdW-DF3-opt2 relaxation in a fixed cell for the elastic constants, 4 runs (8 atoms, 11×11×11 k-mesh): from 10 min to 26 min (both of those: 3 steps) on 16 vCPUs (AMD EPYC), summing to 67 min.", "Together these used 18 vCPU-hours."]}}